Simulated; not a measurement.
{"formula": "GdCuAl", "space_group": "P-62m", "property": "electric field gradients and quadrupole couplings", "method": {"name": "r²SCAN", "program": "dft", "known_error": "In our tests on 74 crystals, none a known magnet or with a U, 83 quadrupole couplings lay typically 10% from the measured ones, but small ones can be far off, and in four salts with nearly degenerate d orbitals Fe's Mössbauer splittings were mostly 1.6 to 3 times too large."}, "notes": ["The gradients are for atoms at rest. Vzz is the tensor's principal value of largest size. A coupling is the size of eQVzz/h, for the isotope's tabulated quadrupole moment Q (Stone, IAEA, INDC(NDS)-0833, 2021). A site's number counts its element's sites in the structure's order.", "Spin–orbit coupling is left out, which can move the gradients at and beside Gd. In our tests it moved some heavy elements' by next to nothing, and Bi's in Bi₂Se₃ by over half.", "The gradient at Gd is less sure than the known error says: in our tests on three metals, Gd's was 0.4 to 1.6 times the measured one.", "The gradients are those of the magnetic state, whose order, uneven filling of the orbitals or slight distortion can give a site a gradient or an asymmetry that the structure's symmetry forbids. Where it makes a site's atoms differ, the largest is given. An NQR line leaves out the hyperfine field of that order, which would split it.", "The remaining notes are on the crystal's structure and ground state.", "r²SCAN can choose the wrong magnetic order in a metal."], "caution": "Some of these results are doubtful; see the notes after them.", "structure": {"cell": {"a": 6.957, "c": 4.143}, "sites": [["Gd", "3f", 0.4156, 0, 0], ["Cu", "1a", 0, 0, 0], ["Cu", "2d", "1/3", "2/3", 0.5], ["Al", "3g", 0.766, 0, 0.5]], "relaxed_in": "r²SCAN", "starting_structure": "a calculated one from the Materials Project"}, "values": {"sites": {"Gd": {"Vzz_1e21_V_per_m2": 3.76, "asymmetry": 0.56, "isotope": "155Gd", "quadrupole_coupling_size_MHz": 116, "highest_NQR_line_MHz": 60.7}, "Cu1": {"Vzz_1e21_V_per_m2": -1.57, "asymmetry": 0.0, "Vzz_axis": "along c", "isotope": "63Cu", "quadrupole_coupling_size_MHz": 8.37, "highest_NQR_line_MHz": 4.18}, "Cu2": {"Vzz_1e21_V_per_m2": 2.77, "asymmetry": 0.0, "Vzz_axis": "along c", "isotope": "63Cu", "quadrupole_coupling_size_MHz": 14.7, "highest_NQR_line_MHz": 7.37}, "Al": {"Vzz_1e21_V_per_m2": 0.76, "asymmetry": 0.34, "isotope": "27Al", "quadrupole_coupling_size_MHz": 2.69, "highest_NQR_line_MHz": 0.791}}}, "ground_state": {"method": "r²SCAN", "program": "dft", "energy_above_hull_meV_per_atom": 0, "magnetic_order": "ferromagnetic"}, "notes_on_the_results": {"notes": ["By Löwdin's projections, Cu1's d orbitals hold 9.67 electrons, and dxy + dx²−y² − (dxz + dyz)/2 − dz² is +0.03, with z along the axis of Vzz; Cu2's d orbitals hold 9.68 electrons, and dxy + dx²−y² − (dxz + dyz)/2 − dz² is +0.01, with z along the axis of Vzz. These counts move charge from anions to cations, so they compare only between sites with like neighbours, and to about 0.03 electron. A positive imbalance makes Vzz more positive, but uneven p orbitals, which aren't counted, often outweigh it.", "At Gd and Al, a coarser mesh of k-points may change the gradient by up to a quarter, or by 0.04 × 10²¹ V/m² where it is small.", "The remaining notes are on the crystal's structure and ground state.", "Learned potentials relaxed some other structures of this formula and put them higher, and DFT didn't calculate them, so one may still be lower."]}, "run_times": {"this_property": ["r²SCAN single point with electric field gradients, 2 runs (9 atoms, spin-polarised): 53 s (1,215 k-points) and 1.8 min (2,880 k-points) on 16 vCPUs (AMD EPYC).", "r²SCAN single point (9 atoms, 576 k-points, spin-polarised): 4.0 min on 4 vCPUs (AMD EPYC).", "Together these used 58 vCPU-minutes."]}}